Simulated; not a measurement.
{"formula": "Li3PaI7", "space_group": "Cm", "property": "effective masses", "method": {"name": "r²SCAN+rVV10 without spin–orbit coupling or phonons, as the bare bands' conductivity masses, averaged over each edge's carriers at 300 K", "program": "The DFT code and BoltzTraP2 26.3.1"}, "notes": ["A carrier's mass is the harmonic mean over directions.", "The distance to the next band is the least at one k-point, among the states within 0.1 eV of the edge.", "The masses are averaged over magnetic domains.", "The moments are held in their order, which a real crystal may have lost at 300 K. Another order, even of nearly the same energy, can halve or double a heavy mass.", "Values are capped at 50 mₑ. A heavier mass is only rough, and the interpolation's noise can make it far too light.", "In reality an actinide's 5f bands are much changed by spin–orbit coupling and by correlation, which are left out, so the figures for any edge that is made of them are only a rough guide.", "The remaining notes are on the crystal's structure and ground state.", "Few compounds of Pa have been made, so a missing competing phase is likelier than usual.", "A partly filled 5f shell has several states in r²SCAN, and a calculation can end in one that is up to 0.1 eV per atom above the lowest, with another gap and another ranking of the magnetic orders.", "r²SCAN puts the filled 5f levels of protactinium too high and the empty ones too low, so the real gap may be much wider than r²SCAN's, as it was by 1.5 to 2 eV in our tests of three dioxides.", "With spin–orbit coupling a gap in r²SCAN+rVV10 is usually too narrow, so it needn't be nearer the real one than the gap without.", "r²SCAN+rVV10 can choose the wrong magnetic order, or give one to a crystal that really has none."], "caution": "Some of these results are doubtful; see the notes after them.", "values": {"electron_mass_mₑ": 18, "electron_masses_by_direction_mₑ": {"at 5° from the normal to the ab plane": 8.6, "along b": 25, "at 5° from a": "over 50"}, "electron_density_of_states_mass_mₑ": 11, "effective_density_of_conduction_states_at_300_K_per_cm3": 9.1e+20, "distance_to_the_next_conduction_band_of_its_spin_eV": 0.01, "hole_mass_mₑ": "over 50", "hole_masses_by_direction_mₑ": {"at 13° from a": "over 50", "along b": "over 50", "at 13° from the normal to the ab plane": "over 50"}, "hole_density_of_states_mass_mₑ": 19, "effective_density_of_valence_states_at_300_K_per_cm3": 2.1e+21, "distance_to_the_next_valence_band_of_its_spin_eV": 1.15}, "structure": {"cell": {"a": 14.061, "b": 8.47, "c": 9.837, "beta": 130.31}, "sites": [["Li", "2a", 0, 0, 0], ["Li", "4b", 0.0489, 0.266, 0.6627], ["Pa", "2a", 0.504, 0, 0.0928], ["I", "2a", 0.4435, 0, 0.7325], ["I", "2a", 0.5428, 0, 0.4375], ["I", "2a", 0.9602, 0, 0.6883], ["I", "4b", 0.1899, 0.2408, 0.2285], ["I", "4b", 0.3106, 0.2623, 0.9398]], "relaxed_in": "r²SCAN+rVV10", "starting_structure": "a calculated one from the Alexandria database"}, "ground_state": {"method": "r²SCAN+rVV10", "program": "dft", "energy_above_hull_meV_per_atom": 82, "magnetic_order": "antiferromagnetic"}, "notes_on_the_results": {"notes": ["Electrons: 8.63 mₑ at 5° from the normal to the ab plane, 24.8 along b and 160 at 5° from a, with a harmonic mean of 18.4. Their density-of-states mass, with all bands and valleys, is 11.0 mₑ. At the edge's own wavevector, the next band of its spin lies 0.05 eV higher. Among the states within 0.1 eV of the edge, that vertical distance falls to about 0.01 eV.", "Holes: 7000 mₑ at 13° from a, 19000 along b and 23000 at 13° from the normal to the ab plane, with a harmonic mean of 13000. Their density-of-states mass, with all bands and valleys, is 19.1 mₑ. At the edge's own wavevector, the next band of its spin lies 1.43 eV lower. Among the states within 0.1 eV of the edge, that vertical distance falls to about 1.15 eV.", "The gap of these bands, 1.13 eV, is well under HSE06's, 3.22, so their edges may be other states than the real ones, or have other shapes.", "The magnetic cell is twice as large as the crystal's primitive cell. That folds the bands, so the next band can be the same one, brought from another wavevector.", "The remaining notes are on the crystal's structure and ground state.", "The ground state's moments on protactinium are the spins alone, without the orbital moments that spin–orbit coupling brings. The real moments on protactinium, and their order, may be quite different, or they may vanish.", "The spins lie 8.2 Å or more apart and hardly couple, so they would be paramagnetic at all but the lowest temperatures.", "The ground state's band edges weren't searched for again with spin–orbit coupling, so its gap with that may be too wide."], "on_the_method": {"known_error": "We have no test on magnets or on bands as narrow as its electrons' and holes', whose masses depend strongly on the functional, and whose real carriers often hop as small polarons."}}, "run_times": {"this_property": ["r²SCAN+rVV10 single point with band energies, 5 runs (22 atoms, 48 k-points, spin-polarised): from 83 s (bands at 2 k-points) to 20 min (bands at 320 k-points) on 16 vCPUs (Intel Xeon), summing to 39 min.", "BoltzTraP2, band interpolation and Boltzmann transport (22 atoms, 10 bands, 116 irreducible k-points): 4 s on 4 vCPUs (AMD EPYC).", "Together these used 11 vCPU-hours."]}}